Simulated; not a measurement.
{"formula": "Rb3Pb2Br3Cl4", "space_group": "Imm2", "property": "relaxed structure and formation energy", "method": {"name": "r²SCAN+rVV10", "program": "dft"}, "notes": ["A learned potential took the relaxation's first steps, and DFT finished it. No distortion of lower symmetry was looked for, except any that an order of spins or orbitals brings, so the crystal may be unstable against one.", "The values with spin–orbit coupling rest on a further run, with no atom moved. All the others leave it out. In our tests on four compounds of Pb, formation energies lay 0.12 eV per atom below measured enthalpies on average without the coupling, and 0.03 below with it.", "The hull is built from a list of measured and predicted phases of these elements, in the same method. Most of those were relaxed by a learned potential and then loosely by DFT, which in a few left the potential's cell as it was.", "Without spin–orbit coupling, which lowers free atoms of Tl, Pb, Bi and Po, the cohesive energy is too high.", "A label such as Rb1 counts that element's sites, in the structure's order.", "The formation energy is relative to bcc Rb, fcc Pb, solid Br₂ and Cl₂ molecules.", "Our list of phases has no other structure of this formula, so none was compared.", "Without spin–orbit coupling, the gap in r²SCAN+rVV10 of a halide of Tl or Pb is typically about 10% too narrow.", "With spin–orbit coupling a gap in r²SCAN+rVV10 is usually too narrow, so it needn't be nearer the real one than the gap without."], "caution": "Some of these results are doubtful; see the notes after them.", "values": {"formation_energy_eV_per_atom": -1.671, "energy_above_hull_meV_per_atom": 77, "cohesive_energy_eV_per_atom": 3.2, "band_gap_eV": 2.74, "gap_is_direct": true, "least_direct_gap_eV": 2.74, "density_g_per_cm3": 3.93, "volume_Å3_per_atom": 37.09, "magnetic_order": "none", "formation_energy_with_spin_orbit_eV_per_atom": -1.623, "band_gap_with_spin_orbit_eV": 1.83, "least_direct_gap_with_spin_orbit_eV": 1.85, "dimensions_of_bonding": 3, "is_polar": true, "nearest_neighbours_Å": {"Pb–Cl": 2.76, "Pb–Br": 2.94, "Rb–Cl": 3.16, "Rb–Br": 3.49}, "neighbours": {"Rb1": "8 Br at 3.72 to 4.20 Å and 4 Cl at 3.88 Å [RbBr₈Cl₄ cuboctahedron]", "Rb2": "5 Cl (1 at 3.16, 2 at 3.40 and 2 at 3.78 Å) and 2 Br at 3.49 and 3.61 Å", "Pb": "3 Cl (1 at 2.76, 1 at 2.84 and 1 at 2.95 Å) and 3 Br (2 at 2.94 and 1 at 2.97 Å) [PbCl₃Br₃ octahedron, angles 81 to 117°]", "Br1": "2 Pb at 2.97 Å (178° apart) and 4 Rb (2 at 4.00 and 2 at 4.13 Å)", "Br2": "2 Pb at 2.94 Å (166° apart) and 4 Rb (3 at 3.49 to 3.72 and 1 at 4.20 Å)", "Cl1": "1 Pb at 2.84 Å and 3 Rb (1 at 3.16 and 2 at 3.40 Å)", "Cl2": "2 Pb at 2.76 and 2.95 Å (163° apart) and 4 Rb (2 at 3.78 and 2 at 3.88 Å)"}, "lowest_mixture_of_other_formulas": [{"formula": "Rb3PbCl5", "space_group": "Pnma", "share_of_atoms": 0.6, "formation_energy_eV_per_atom": -2.031, "structure_is_from": "the Materials Project"}, {"formula": "RbPb2Br5", "space_group": "I4/mcm", "share_of_atoms": 0.4, "formation_energy_eV_per_atom": -1.324, "structure_is_from": "the Materials Project"}], "energy_above_that_mixture_meV_per_atom": 77}, "structure": {"cell": {"a": 5.846, "b": 26.974, "c": 5.644}, "sites": [["Rb", "2a", 0, 0, 0], ["Rb", "4d", 0, 0.1825, 0.0728], ["Pb", "4d", 0, 0.3898, 0.007], ["Br", "2b", 0, 0.5, 0.0164], ["Br", "4d", 0, 0.1028, 0.5594], ["Cl", "4d", 0, 0.2898, -0.15], ["Cl", "4d", 0, 0.4057, 0.5236]], "relaxed_in": "r²SCAN+rVV10", "before_relaxation": {"source": "a calculated one from the Alexandria database", "space_group": "Imm2", "cell": {"a": 5.952, "b": 28.219, "c": 5.782}, "sites": [["Rb", "2a", 0, 0, 0], ["Rb", "4d", 0, 0.1858, 0.1884], ["Pb", "4d", 0, 0.391, 0.1041], ["Br", "2b", 0, 0.5, 0.1222], ["Br", "4d", 0, 0.1094, 0.6733], ["Cl", "4d", 0, 0.2932, 0.0022], ["Cl", "4d", 0, 0.3987, 0.6176]]}}, "notes_on_the_results": {"notes": ["The crystal's relaxation moved far from the starting structure.", "Through its 3 Br and 3 Cl, Pb shares corners with 5 Pb (Pb–Cl/Br–Pb 163 to 178°). That count leaves out Rb.", "No moments survive from a start with parallel spins.", "The band gap is direct, at the zone-boundary point k = (0.5, 0.5, 0.5). The valence bands are as high at the zone-boundary point k = (0.5, 0, 0.5), to within 0.01 eV. Here k is in the reciprocal axes of the conventional cell."], "on_the_method": {"known_error": "On compounds with a large volume per atom in our tests, it missed measured formation enthalpies by 0.06 eV per atom and volumes by 1.7% on average. Its competing phases and elements may have used any of our builds. Put on one zero, their energies agreed within 0.13 meV per atom in nine of ten, but about one magnetic run in fifty ended in another state."}}, "run_times": {"relaxation_and_ground_state": ["The learned potential PET-MAD, first guess at the structure, which DFT may not use (12 atoms): 16 s on 4 vCPUs (AMD EPYC).", "r²SCAN+rVV10 single point, 2 runs (12 atoms): 14 s (24 k-points) and 29 s (25 k-points, spin-polarised) on 4 vCPUs (Intel Xeon).", "r²SCAN+rVV10 relaxation, 2 runs (12 atoms): 15 s (100 k-points, 2 steps) and 18 s (25 k-points, 10 steps) on 16 vCPUs (Intel Xeon).", "r²SCAN+rVV10 single point with band energies (12 atoms, 25 k-points, bands at 47 k-points): 23 s on 16 vCPUs (Intel Xeon).", "r²SCAN+rVV10 single point with band energies (12 atoms, 25 k-points, bands at 9 k-points): 20 s on 4 vCPUs (Intel Xeon).", "r²SCAN+rVV10+SOC single point with band energies, 2 runs (12 atoms, 24 k-points): 18 s (bands at 9 k-points) and 54 s (with a search for the band edges over many further k-points) on 16 vCPUs (Intel Xeon).", "Together these used 39 vCPU-minutes."]}}